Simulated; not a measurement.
{"property": "how strain changes a hop's barrier", "host": "rhombohedral LaAlO3", "formula": "LaAlO3", "defect": "an interstitial Ag", "symbol": "Ag_i", "method": "Plane-wave PAW DFT, in a supercell of 160 sites with one k-point away from Γ, Gaussian smearing of 0.01 eV and no symmetry, at 0 K and without vibrations, dispersion or spin–orbit coupling. The starts are the lowest form and the highest saddle of the lowest path for long-range travel that a search with elastic bands had found in r²SCAN, without strain and with an older build. r²SCAN relaxed the atoms to 0.005 eV/Å without strain, and to 0.01 at each strain of the series. The saddle, to twice those forces, came from a minimum-mode search that tested its curvature and order once but not its ends, and was mostly followed by relaxations across that mode and our own Newton steps along it. HSE06 and PBEsol each moved the atoms again, without strain. Each method has its own lattice and elastic constants, and its cutoff's middle is 570 eV in r²SCAN, 510 eV in HSE06 and 510 eV in PBEsol. Each relaxed cell was searched for lower electronic states. A strained one starts from the unstrained structure and magnetic order, so another form may come lower under strain. Dipoles come from the stress less the perfect supercell's, averaged over the defect's own symmetry. Charged formation energies have Kumagai and Oba's correction, with r²SCAN's static permittivity and its slope in the strain. Their dipoles take the band edge's own slope, in place of the program's estimated offset. A barrier is a plain difference of energies.", "known_error": "This kind missed its check against measurements. The main methods missed five measured migration volumes, all small, by 93% of their mean size on average. Only one was in a host with a gap, germanium, where r²SCAN has the right sign but over twice the size. No saddle's anisotropy was checked. A migration volume can depend on the supercell's size, mostly in oxides and Ge. In r²SCAN a larger supercell changed 13 of 77 migration volumes by over 10% and 0.5 Å³, with a median of 19% among those. Ten of them were among the 32 in oxides, and two among the five in Ge.", "definitions": "Strain and stress are positive in tension. The conventional cell's a lies along x and its b in the plane of x and y, and tensors are listed as xx, yy, zz, yz, xz and xy. The elastic dipole is minus the formation energy's slope in the strain, with the atoms' chemical potentials fixed. The relaxation volume is that energy's slope in the pressure, where 1 Å³ is 6.24 meV/GPa. It's the crystal's change of volume at a fixed number of sites. An atom's listed neighbours are only its nearest, and may leave out bonds that are over about a tenth longer. A charged defect's values depend on where its electrons go, and have the Fermi level tied to the valence band's top unless they name the conduction band. Where a strain splits either edge, dipoles and slopes take its mean. The barrier is the saddle's energy over the lowest form's, which needn't lie beside it, and leaves out the defect's formation. The migration dipole is the saddle's less the mean over the lowest form's orientations, and a positive migration volume means that pressure raises the barrier. Under biaxial strain the crystal is a film on the named plane with a free face, and under uniaxial stress a bar along the named direction with free sides, both by linear elasticity. Slopes are for the printed orientation under each equivalent plane or direction. The series takes at each sign the one that lowers the energy most, as if the defect could turn, and does so for the form and the saddle separately, so it gives the easiest copy of this hop, which needn't be enough for long-range travel. The barrier's slopes hold only while a strain splits the lowest form's orientations by less than kT.", "notes": ["This host's stress is far from linear in a strain of 1%, so its elastic constants, and the volumes and slopes that rest on them, are rough.", "Another path's top lay within 0.15 eV of this saddle, and could come lower under strain.", "This charge needn't be the stable one at a given Fermi level.", "The series has no value for the lowest form at a biaxial strain of -2%, a biaxial strain of -1% and a uniaxial strain of -1%, since the whole supercell distorted, so the strained host may not be stable around it.", "At a biaxial strain of -2% in r²SCAN, the saddle may have changed its form, as an atom moved 0.40 Å and its energy is 171 meV higher than the stresses account for.", "At a uniaxial strain of -1% in r²SCAN, the saddle may have changed its form, as its energy is 17 meV higher than the stresses account for.", "At a uniaxial strain of +1% in r²SCAN, the saddle may have changed its form, as its energy is 17 meV higher than the stresses account for."], "host_crystal": {"space_group": "R-3c", "a_b_c_Å": {"r²SCAN": [5.369, 5.369, 13.111], "HSE06": [5.359, 5.359, 13.07], "PBEsol": [5.354, 5.354, 13.05]}, "volume_per_atom_Å3": {"r²SCAN": 10.91, "HSE06": 10.83, "PBEsol": 10.8}, "bulk_modulus_GPa": {"r²SCAN": 200, "HSE06": 200, "PBEsol": 195}, "elastic_constants_in_r²SCAN_GPa": {"C11": 335, "C12": 164, "C13": 95, "C14": 47, "C24": -47, "C33": 427, "C44": 114, "C56": 47, "C66": 86}, "band_gap_eV": {"r²SCAN": 4.39, "HSE06": 5.46, "PBEsol": 3.94}, "gap_under_pressure_meV_per_GPa": {"r²SCAN": -5.9, "HSE06": -9.1, "PBEsol": -7.3}}, "lowest_form": {"charge": 1, "net_spin_μB": 0, "structure_in_r²SCAN": {"point_group_within_0.1_Å": "-1", "in_words": "One Ag lies between the sites, with 4 O at 2.16 to 2.17 Å, 2 La at 2.51 Å and 4 Al at 2.75 Å. The host's other largest moves are La by 0.61 Å, La by 0.61 Å, O by 0.37 Å and O by 0.37 Å.", "nearest_atoms_Å": ["Ag 0.00 0.00 0.00", "O -0.07 -1.72 -1.29", "O 0.07 1.72 1.29", "O 1.61 0.85 -1.19", "O -1.61 -0.85 1.19", "La -1.77 1.04 -1.44", "La 1.77 -1.04 1.44", "Al 1.38 -0.79 -2.24", "Al -1.38 -2.38 0.00", "Al -1.38 0.79 2.24", "Al 1.38 2.38 0.00"]}, "Bader_charges_and_volumes_in_r²SCAN": "Ag +0.55 e and 12.6 Å³; the perfect host's Al +2.60 e and 3.0 Å³; the perfect host's La +2.14 e and 16.6 Å³; the perfect host's O -1.58 e and 11.6 Å³", "elastic_dipole_eV": {"r²SCAN": [29.6, 26.7, 33.6, -2.6, 5.6, -0.2], "HSE06": [28.7, 26.7, 34.4, -2.7, 5.8, 0.7], "PBEsol": [26.8, 26.1, 33.8, -2.0, 5.2, 1.6]}, "relaxation_volume_Å3": {"r²SCAN": 23.9, "HSE06": 23.9, "PBEsol": 23.6}, "relaxation_volume_with_the_Fermi_level_at_the_conduction_band_Å3": {"r²SCAN": 23.0, "HSE06": 22.4, "PBEsol": 22.5}}, "saddle": {"charge": 1, "net_spin_μB": 0, "structure_in_r²SCAN": {"point_group_within_0.1_Å": "1", "in_words": "One Ag has 1 O at 1.95 Å, 2 O at 2.21 to 2.24 Å, 1 Al at 2.27 Å, 1 La at 2.38 Å and 1 Al at 2.75 Å, and lies 1.12 Å from a site of O, which in the perfect crystal has 6 neighbours at a mean 2.42 Å. One O has 1 Al at 1.82 Å, 1 Ag at 1.95 Å, 1 La at 2.24 Å and 1 La at 2.40 Å, and lies 0.90 Å from a site of O, which in the perfect crystal has 6 neighbours at a mean 2.42 Å. The host's other largest moves are La by 0.69 Å, O by 0.48 Å, Al by 0.44 Å and O by 0.31 Å.", "nearest_atoms_Å": ["O 0.18 -0.84 0.47", "Ag -0.18 0.84 -0.47", "Al -0.32 -1.86 -0.95", "O 0.92 2.54 0.41", "O -1.80 2.19 0.27", "La -0.40 -1.72 2.45", "Al -0.41 1.69 1.62", "O 1.00 -2.96 -0.08", "La -0.50 1.71 -2.66", "La 2.48 -0.19 0.21"]}, "Bader_charges_and_volumes_in_r²SCAN": "Ag +0.47 e and 13.3 Å³; O -1.36 e and 10.0 Å³", "elastic_dipole_eV": {"r²SCAN": [25.4, 39.4, 44.9, -2.4, 1.1, -5.3], "HSE06": [25.5, 38.8, 45.4, -2.3, 1.3, -5.9], "PBEsol": [24.6, 36.2, 43.5, -2.6, 1.3, -5.5]}, "relaxation_volume_Å3": {"r²SCAN": 29.1, "HSE06": 29.1, "PBEsol": 28.4}, "relaxation_volume_with_the_Fermi_level_at_the_conduction_band_Å3": {"r²SCAN": 28.1, "HSE06": 27.6, "PBEsol": 27.2}}, "hop": {"largest_moves_between_its_ends": "Ag by (-2.7, 0.0, 0.0) Å and La by (0.9, 0.0, 0.0) Å", "barrier_eV": {"r²SCAN": 1.35, "HSE06": 1.34, "PBEsol": 1.29}, "migration_dipole_eV": {"r²SCAN": [-2.8, 11.2, 11.3, -2.4, 1.1, -5.3], "HSE06": [-2.2, 11.2, 11.0, -2.3, 1.3, -5.9], "PBEsol": [-1.8, 9.8, 9.8, -2.6, 1.3, -5.5]}, "migration_volume_Å3": {"r²SCAN": 5.2, "HSE06": 5.3, "PBEsol": 4.8}, "slopes_of_the_barrier": {"meV_per_%_of_biaxial_strain": {"(0 0 1)": {"r²SCAN": -34, "HSE06": -40, "PBEsol": -33}}, "meV_per_%_of_strain_under_uniaxial_stress": {"[1 0 0]": {"r²SCAN": 85, "HSE06": 81, "PBEsol": 72}, "[1 1 0]": {"r²SCAN": 23, "HSE06": 33, "PBEsol": 52}, "[0 1 0]": {"r²SCAN": -131, "HSE06": -140, "PBEsol": -137}}}, "classical_rates_with_an_assumed_prefactor_of_1e13_per_s": {"at_400_°C": {"log10_of_hops_per_s": {"r²SCAN": 2.9, "HSE06": 2.9, "PBEsol": 3.4}, "factor_at_1_GPa_of_pressure": {"r²SCAN": 0.57, "HSE06": 0.57, "PBEsol": 0.6}, "range_of_the_methods_in_decades": 0.5}}}, "agreement_of_the_methods": "Each of the defect's volumes and slopes has 3 methods. Of the 9 that aren't close to zero, they agree on every sign, and their range is a median 6% of the largest size.", "series_in_r²SCAN": {"hydrostatic_pressure": {"volume_change_%": [-1.5, 0.0, 1.5], "pressure_GPa": [3.11, 0.0, -2.89], "lowest_form": {"mean_distance_from_Ag_to_its_4_nearest_O_Å": [2.155, 2.164, 2.172]}, "saddle": {"mean_distance_from_Ag_to_its_1_nearest_O_Å": [1.947, 1.954, 1.96]}, "barrier_eV": [1.454, 1.355, 1.258]}, "biaxial_strain_on_(0 0 1)": {"strain_%": [-2.0, -1.0, 0.0, 1.0, 2.0], "stress_GPa": [-9.87, -4.75, 0.0, 4.41, 8.51], "volume_change_per_unit_strain": 1.56, "lowest_form": {"mean_distance_from_Ag_to_its_4_nearest_O_Å": [null, null, 2.164, 2.173, 2.183]}, "saddle": {"mean_distance_from_Ag_to_its_1_nearest_O_Å": [1.976, 1.957, 1.954, 1.953, 1.954]}, "barrier_eV": [null, null, 1.355, 1.318, 1.284]}, "uniaxial_stress_along_[1 0 0]_unless_another_is_named": {"strain_%": [-1.0, 0.0, 1.0], "stress_GPa": [-2.92, 0.0, 3.09], "volume_change_per_unit_strain": 0.35, "lowest_form": {"mean_distance_from_Ag_to_its_4_nearest_O_Å": [null, 2.164, 2.164]}, "saddle": {"direction": ["[1 0 0]", null, "[0 1 0]"], "mean_distance_from_Ag_to_its_1_nearest_O_Å": [1.954, 1.954, 1.952]}, "barrier_eV": [null, 1.355, 1.275]}}, "run_times": ["r²SCAN relaxation and search for lower states of the perfect supercell, in the DFT code (160 atoms): 339 s on 8 vCPUs (AMD EPYC).", "r²SCAN relaxation and search for lower states, in the DFT code (161 atoms): 336 s on 8 vCPUs (AMD EPYC 9755).", "r²SCAN relaxations and searches for lower states under strain of the perfect supercell, in the DFT code, 5 runs (160 atoms): 477 to 950 s each on 8 vCPUs (AMD EPYC).", "r²SCAN relaxations and searches for lower states under strain, in the DFT code (161 atoms): 2,660 s on 8 vCPUs (AMD EPYC 9755).", "r²SCAN saddle search and search for lower states, in the DFT code (161 atoms): 1,112 s on 8 vCPUs (AMD EPYC 9755).", "r²SCAN saddle searches and searches for lower states under strain, in the DFT code (161 atoms): 3,912 s on 8 vCPUs (AMD EPYC 9755).", "HSE06 relaxation and search for lower states of the perfect supercell, in the DFT code (160 atoms): 37 s on one H200.", "HSE06 relaxation and search for lower states, in the DFT code (161 atoms): 49 s on one H100.", "HSE06 saddle search and search for lower states, in the DFT code (161 atoms): 38 s on one H100.", "PBEsol relaxation and search for lower states of the perfect supercell, in the DFT code (160 atoms): 165 s on 8 vCPUs (AMD EPYC).", "PBEsol relaxation and search for lower states, in the DFT code (161 atoms): 171 s on 8 vCPUs (AMD EPYC 9755).", "PBEsol saddle search and search for lower states, in the DFT code (161 atoms): 202 s on 8 vCPUs (AMD EPYC 9755)."]}